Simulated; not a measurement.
{"formula": "V4Cr3Pt", "space_group": "P4/mmm", "property": "Bader charges", "method": {"name": "r²SCAN, with Bader's analysis of the density", "program": "our DFT code", "known_error": "In our tests on over 100 crystals, our DFT code's and VASP's mean charges of an element differed by 0.01 e in the median, and by about 0.3 e at most, in perchlorates, where our DFT code's match a calculation with all the electrons."}, "notes": ["Sites are numbered by element in the order of the structure's list, and are given only where an element's atoms differ by 0.05 e or more.", "A Bader charge is not an oxidation state: in a salt it's usually smaller, and in an alloy it also counts how the atoms share the space.", "Our own script averages the atoms' charges, and gives any maximum of the density on a bond between two like atoms of a non-metal or metalloid to those atoms.", "Electrons between the atoms, as in an electride, count as an atom's unless the density has a maximum there.", "The values leave out spin–orbit coupling.", "The remaining notes are on the crystal's structure and ground state.", "r²SCAN puts the magnetic metals Cr, Fe and Co too low in energy beside many of their compounds, so one that has been made can seem unstable, most of all where that element is among its competing phases.", "r²SCAN can give a metal moments that are too large, or that the real one lacks, and can choose the wrong order."], "structure": {"cell": {"a": 4.21, "c": 5.973}, "sites": [["V", "4i", 0, 0.5, 0.239], ["Cr", "1a", 0, 0, 0], ["Cr", "1b", 0, 0, 0.5], ["Cr", "1c", 0.5, 0.5, 0], ["Pt", "1d", 0.5, 0.5, 0.5]], "relaxed_in": "r²SCAN", "starting_structure": "a calculated one from the Alexandria database"}, "values": {"mean_charges_e": {"V": 0.69, "Cr": -0.22, "Pt": -2.09}, "charges_of_unlike_sites_e": {"Cr1": -0.37, "Cr2": 0.04, "Cr3": -0.34}, "mean_basin_volumes_Å3": {"V": 10.9, "Cr": 13.4, "Pt": 21.9}}, "ground_state": {"method": "r²SCAN", "program": "our DFT code", "energy_above_hull_meV_per_atom": 85, "magnetic_order": "ferrimagnetic"}, "run_times": {"this_property": ["Our DFT code, r²SCAN single point with Bader charges (8 atoms, 810 k-points, spin-polarised): 86 s on 4 vCPUs (AMD EPYC)."]}}